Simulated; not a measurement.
{"formula": "K2Mn(OH)6", "space_group": "R-3", "property": "orbital make-up of the electronic states", "method": {"name": "r²SCAN+U (U = 1.7 eV on Mn), with Löwdin's projections of the states", "program": "our DFT code", "known_error": "In our tests on eleven compounds of Cr to Ni, VASP's U, which acts on other orbitals than our DFT code's, gave the d states 1 to 9 points more of the valence edge, in one made the lowest empty state another band's, and moved the d states' centre up by up to 0.4 eV and the anion's p down by up to 0.6 in the five where those were compared, while another choice of orbitals often changes a share by 10 to 60% of itself."}, "notes": ["Our DFT code projects the states on free atoms' orbitals, made orthogonal by Löwdin's method, and our own script averages over energy, so counts and shares are approximate.", "A shell's centre is the mean energy of the middle 80% of its filled states, over all its element's atoms, and its marks are the means around their 10% and 90% points. Its count includes its share of the bonds, so a formally empty shell has one too.", "What a shell has below the lowest energy that is counted, as in the 2s bands of N, O and F, is left out, so its count can be short.", "Energies are from the valence-band top, and states are counted down to −12 eV, or −17 for K 3p. A shell may have gaps between its marks, so its centre is a mean and needn't be a level. Weight in a distant band can pull a mark far out, and the centre too.", "The U lowers the filled states of the shell that it acts on and raises the empty ones, so these figures depend on its size.", "The shares of the highest filled and the lowest empty state are means over any states that are degenerate with them. Those within 0.3 eV can differ, since a flatter band nearby can outweigh that state.", "The rest of the states lies in shells that aren't named, such as most elements' outer s, or in no orbital, as between the atoms. Most metals' empty p shells aren't projected on, so their neighbours' counts and shares take in part of that weight.", "The remaining notes are on the crystal's structure and ground state.", "In our tests on oxides, the gap in r²SCAN with a U missed measured ones by 0.5 eV on average, and was about as often too wide as too narrow.", "r²SCAN+U can choose the wrong magnetic order, or give one to a crystal that really has none."], "values": {"filled_shells": {"K 3p": {"electrons_per_atom": 6.0, "centre_eV": -10.9, "lower_mark_eV": -11.0, "upper_mark_eV": -10.8}, "Mn 3d": {"electrons_per_atom": 4.8, "centre_eV": -3.15, "lower_mark_eV": -5.6, "upper_mark_eV": -0.8}, "O 2p": {"electrons_per_atom": 5.0, "centre_eV": -2.16, "lower_mark_eV": -5.3, "upper_mark_eV": -0.2}, "H 1s": {"electrons_per_atom": 0.3, "centre_eV": -4.97, "lower_mark_eV": -5.8, "upper_mark_eV": -2.9}}, "shares_within_0.3_eV_of_the_valence_band_top_percent": {"O 2p": 89, "Mn 3d": 8, "the rest": 2}, "shares_within_0.3_eV_of_the_conduction_band_bottom_percent": {"Mn 3d": 51, "O 2p": 40, "H 1s": 2, "the rest": 7}, "shares_of_the_highest_filled_state_percent": {"O 2p": 89, "Mn 3d": 9, "the rest": 2}, "shares_of_the_lowest_empty_state_percent": {"Mn 3d": 53, "O 2p": 36, "H 1s": 3, "the rest": 9}}, "structure": {"cell": {"a": 6.353, "c": 12.38}, "sites": [["K", "6c", 0, 0, 0.2885], ["Mn", "3a", 0, 0, 0], ["O", "18f", 0.0556, 0.4699, 0.7554], ["H", "18f", 0.0229, 0.5784, 0.7988]], "relaxed_in": "r²SCAN+U (U = 1.7 eV on Mn)", "starting_structure": "a calculated one from the Open Quantum Materials Database"}, "ground_state": {"method": "r²SCAN+U", "program": "our DFT code", "energy_above_hull_meV_per_atom": 0, "magnetic_order": "antiferromagnetic"}, "notes_on_the_results": {"notes": ["The highest energy at which K 3p holds most of the states is −10.77 eV, and the next band begins 4.85 eV above that."]}, "run_times": {"this_property": ["Our DFT code, r²SCAN+U single point with density of states (30 atoms, 5×5×5 k-mesh, 11×11×11 k-mesh for the density of states, spin-polarised): 1.9 min on 16 vCPUs (Intel Xeon)."]}}